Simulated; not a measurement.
{"formula": "Er3SiO4(SeO3)2F", "space_group": "Pnna", "property": "refractive index and optical absorption", "method": {"name": "r²SCAN by independent particles, moved to HSE06's gap, without excitons, local fields, phonons or spin–orbit coupling", "program": "our DFT code", "known_error": "We have no test with 4f electrons held in the core, and in our tests on 54 other crystals with direct gaps over 1.2 eV, it missed the refractive index measured below the gap by 3% on average."}, "notes": ["The 4f electrons of Er are held in the core, so every transition from or to them is missing, and the real crystal can absorb light below these onsets.", "The remaining notes are on the crystal's structure and ground state.", "Er is calculated as trivalent, with its 4f electrons held in the core, so their moment and levels are left out. Its PAW file is pslibrary's, regenerated with an added f projector that was set by agreement with VASP.", "The gap in r²SCAN is usually too narrow, but the 4f levels that are left out, above all Pr's and Tb's, can really lie inside a wide gap, and make the real one narrower still."], "structure": {"cell": {"a": 5.859, "b": 15.27, "c": 10.21}, "sites": [["Er", "4c", 0.25, 0, 0.126], ["Er", "8e", 0.0686, 0.1524, 0.3867], ["Si", "4c", 0.25, 0, 0.6428], ["Se", "8e", 0.0278, 0.175, 0.883], ["O", "8e", 0.0181, 0.087, 0.9858], ["O", "8e", 0.0227, 0.5267, 0.7739], ["O", "8e", 0.1214, 0.7454, 0.0339], ["O", "8e", 0.1841, 0.6387, 0.2823], ["O", "8e", 0.23, 0.0888, 0.5537], ["F", "4d", 0.941, 0.25, 0.25]], "relaxed_in": "r²SCAN", "starting_structure": "a calculated one from the Materials Project"}, "values": {"refractive_index_at_long_wavelengths": 1.81, "electronic_permittivity": 3.28, "refractive_index_at_589_nm": 1.83, "refractive_index_at_589_nm_by_polarisation": {"along a": 1.79, "along b": 1.88, "along c": 1.83}, "birefringence_at_long_wavelengths": 0.08, "birefringence_at_589_nm": 0.085, "abbe_number": 47, "onset_of_direct_absorption_at_1_per_μm_eV": 5.8, "onset_above_band_gap_eV": 0.03, "onset_of_direct_absorption_at_10_per_μm_eV": 5.97, "direct_absorption_at_589_nm_per_μm": 0, "efficiency_of_an_ideal_solar_cell_0.5_μm_thick_by_direct_absorption_percent": 0.0}, "ground_state": {"method": "r²SCAN", "program": "our DFT code", "energy_above_hull_meV_per_atom": 0, "magnetic_order_without_4f_moments": "none"}, "notes_on_the_results": {"notes": ["Every transition is moved up by 1.02 eV, which makes the least direct gap 5.76 eV, as in HSE06. That is also its band gap.", "The transition across r²SCAN's least direct gap, at Γ, is weak: its Kane energy 2|p|²/m is 0.34 eV, as a mean over polarisations (0.00 along a, 1.0 along b and 0.00 along c). That is summed over the 2 transitions within about 0.03 eV of the lowest. The first transition at that point whose mean Kane energy is 1 eV or more lies 0.50 eV higher.", "The polarisations' onsets lie close together: their spread, from where one reaches 1 per μm to where all do, is 0.05 eV.", "Up to 13 eV, the mean ε₂, smoothed by 0.1 eV, has peaks of 2.2 at 7.2 eV and 4.2 at 10.5 eV.", "The onsets share the error of HSE06's gap. In our tests on crystals other than halides to which it gave 4 to 6 eV, HSE06 missed 14 measured band gaps by 0.4 eV on average, nearly always too narrow, and 28 edges of absorption by as much, either way."]}, "run_times": {"this_property": ["Our DFT code, HSE06 single point with band energies (68 atoms, 6 k-points, bands at 7 k-points): 13 min on 32 vCPUs (Intel Xeon).", "Our DFT code, r²SCAN single point with independent-particle optics (68 atoms, 24 k-points, 12-point k-mesh for the optics, 529 bands, k·p interpolation between the k-points): 1.9 min on 16 vCPUs (AMD EPYC).", "Our DFT code, r²SCAN single point with independent-particle optics (68 atoms, 24 k-points, 1 k-point for the optics, 185 empty bands): 68 s on 16 vCPUs (AMD EPYC).", "Together these used 7.6 vCPU-hours."]}}